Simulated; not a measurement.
{"film": "amorphous In–Zn oxide (In:Zn = 1:5)", "defect": "an oxygen vacancy", "method": "Plane-wave PAW DFT in VASP 6.6.1, with the potentials In_d, Ga_d_GW, Zn, O and H, at 450 eV, in a periodic amorphous cell of about 72 metal atoms, made self-consistent at the one k-point (¼, ¼, ¼). Each run begins with a rough one in PBEsol, which in a charged cell gives a BRMIX warning, as it starts from neutral atoms. Every run is a single point at a structure that r²SCAN relaxed in our DFT code, in a cell that a learned potential had quenched. A defect's structure is a minimum from a search about one site. It needn't be the lowest there, nor its charge the stable one. The cell has one defect for about 100 O, and a uniform background cancels any charge. Its O are matched to the perfect film's by the least movement, which also names any vacant site, and a distance from the defect is from the nearest of that site and its H. The O K edge is the absorption of X-rays by one O's 1s electron, in the dipole approximation, as the mean of three polarisations. The cell is made self-consistent, without spin, with a whole 1s electron or half of one taken from that O and from the cell, in the meta-GGA r²SCAN or LAK. With that density held, the empty levels are found at four special k-points. A line's energy is its level, plus the cost in total energy of the whole hole in the same functional, plus one constant for each method, which puts crystalline ZnO's highest peak at 537.6 eV, the median of seven published spectra, which span 1.1 eV. Lines are Gaussians, 1 eV wide at half height, and there are no vibrations or excitations of a second electron. Everything is for 528 to 548 eV. The edge is where the cross-section first reaches 0.25 Mb, the mean energy is weighted by it, and a peak is a maximum that stands out by 3% of the highest. An initial-state shift is the depth of r²SCAN's 1s level with no hole, less the mean in the perfect cell. For that, the levels of the half of the atoms that lie furthest from the defect are aligned with the perfect cell's. The O is the hydroxyl's, or at a vacancy the one within 4 Å whose level the vacancy changes most, up or down. It's compared with the O at the same site of the perfect film. A film's spectrum would be the mean over all its O. In, Ga and Zn count as bonded to O within 2.65, 2.35 and 2.5 Å, and to H within 2.45, 2.2 and 2.25, and H to O within 1.3.", "film's_making": "The film is modelled by 6 cubic, periodic and stoichiometric cells of 150 atoms, with no surface and no hydrogen of their own. A learned potential cooled each from a melt, at 30 K/ps from 1,900 to 700 K, at no pressure. Most compositions were cooled more slowly, but those like this one then tend to crystallise. 2 more of this film's cells were dropped for beginning to crystallise. r²SCAN relaxed the cells to zero pressure, though a cube keeps a shear stress of about 1 GPa, and aged them: it put a vacancy (neutral, and +2) or a proton at each O, or a hydride beside each metal atom, relaxed, undid that and relaxed again, and kept any form that was over 0.04 eV lower with no O–O or metal–metal bond. A wider search can still find lower ones. A sputtered or ALD film isn't made so, and its structure may differ.", "known_errors": "At three sites in r²SCAN with a whole hole, a 3×3×3 mesh in place of the four k-points changed the cross-section by 1% on average, and moved the edge and peaks by at most 0.1 eV, though a faint peak can come or go. No larger cell was tried, and no second code has repeated a spectrum.", "lab_check": "Six measured peaks of crystalline β-Ga₂O₃, In₂O₃ and Mg(OH)₂ were compared with our nearest ones. On the scale that we had fixed beforehand, from the highest peaks of ZnO and MgO, r²SCAN's with a whole hole were 1.0 eV off on average, or 30% of the peaks' spacing, which misses our bar of 15%. That matched different peaks of MgO, so after seeing the spectra we set the scale here on ZnO alone. On it the miss is 0.5 eV (15%) with a whole hole in either functional, which is no fresh test. Half a hole does as well on the oxides, but gives no separate first peak in the hydroxide. The heights weren't checked, and we found no measured spectrum of a film like these or of a defect.", "series": "O K edges: oxygen vacancies in amorphous In–Zn oxide (In:Zn = 1:5)", "cell": {"name": "cell 2, site 79", "atoms_with_no_defect": "In12 Zn60 O78", "side_Å": 12.24, "film's_density_g/cm³": 5.92}, "charge": "0", "metals_about_the_vacant_site_in_the_perfect_film": "InZn4", "atoms_within_4_Å_of_the_defect_or_described_below,_by_their_numbers_in_this_cell,_xyz_in_Å": "the vacant site: 0.00 0.00 0.00; Zn 38: -1.17 0.68 -0.97; Zn 63: -0.69 -1.05 1.11; O 94: 0.58 0.21 -1.78; In 2: 0.70 1.11 1.87; Zn 59: 0.35 -1.78 -1.43; Zn 13: 2.03 0.89 -0.87; O 141: -0.58 -2.68 0.06; O 127: 1.70 2.37 0.36; O 109: 0.44 -0.83 2.79; O 84: -2.63 -0.62 -1.34; O 116: -2.38 -0.61 1.95; O 120: -1.10 2.57 -1.67; Zn 42: -2.65 1.29 1.50; O 102: 3.39 0.08 0.13; O 135: -1.05 2.19 2.44; O 125: 2.13 -2.47 -1.25; Zn 70: 0.49 3.41 -0.87; Zn 60: 3.17 -1.79 0.30; Zn 27: -2.56 -2.57 -0.50; O 80: -0.63 -1.83 -3.12; Zn 53: 0.31 -0.25 -3.66; Zn 55: 1.11 -3.71 0.74", "about_this_form": ["In r²SCAN this form's highest filled level lies over the conduction edge or within 0.3 eV of it, so in a larger cell the band may take its electrons."], "O": "atom 94", "is": "the most changed O within 4 Å", "neighbours_(and_how_many_O_each_metal_has)": "Zn at 1.84 Å (3 O), Zn at 1.96 Å (4 O), Zn at 1.99 Å (3 O), Zn at 2.03 Å (4 O)", "from_the_defect_Å": 1.88, "in_the_perfect_film": "Zn at 1.84 Å (4 O), Zn at 1.96 Å (4 O), Zn at 2.00 Å (5 O), In at 2.54 Å (5 O)", "moved_from_there_Å": 1.48, "initial-state_shift_in_r²SCAN_eV": 0.24, "of_which_the_change_from_the_perfect_film_eV": 0.52, "absorption_in_the_perfect_film": {"cross-section_in_Mb_at_every_0.5_eV_from_528_eV": {"r²SCAN, whole hole": "0.00 0.00 0.00 0.00 0.01 0.03 0.09 0.22 0.44 0.65 0.74 0.70 0.67 0.66 0.63 0.69 0.86 0.99 0.97 0.92 0.80 0.62 0.53 0.50 0.45 0.44 0.48 0.50 0.49 0.47 0.44 0.42 0.41 0.42 0.40 0.35 0.34 0.38 0.38 0.33 0.31", "r²SCAN, half a hole": "0.00 0.00 0.00 0.01 0.03 0.07 0.15 0.29 0.47 0.65 0.73 0.74 0.73 0.66 0.63 0.71 0.87 1.04 1.20 1.20 0.97 0.78 0.72 0.63 0.56 0.56 0.59 0.60 0.60 0.57 0.53 0.52 0.53 0.51 0.45 0.41 0.45 0.46 0.39 0.36 0.37", "LAK, whole hole": "0.00 0.00 0.00 0.00 0.01 0.04 0.11 0.26 0.49 0.66 0.71 0.65 0.63 0.63 0.62 0.69 0.84 0.95 0.92 0.86 0.75 0.59 0.51 0.48 0.44 0.44 0.47 0.49 0.48 0.45 0.42 0.40 0.39 0.40 0.38 0.35 0.33 0.37 0.38 0.32 0.31"}, "peaks_in_eV_(and_Mb)": {"r²SCAN, whole hole": "533.0 (0.74), 536.6 (1.00), 541.5 (0.50), 546.7 (0.39)", "r²SCAN, half a hole": "533.7 (0.75), 537.2 (1.24), 541.7 (0.60), 546.3 (0.46)", "LAK, whole hole": "532.9 (0.71), 536.6 (0.95), 541.5 (0.49), 546.8 (0.38)"}, "edge_eV": {"r²SCAN, whole hole": 531.59, "r²SCAN, half a hole": 531.37, "LAK, whole hole": 531.48}, "mean_energy_eV": {"r²SCAN, whole hole": 538.62, "r²SCAN, half a hole": 538.77, "LAK, whole hole": 538.57}}, "absorption_with_the_defect": {"cross-section_in_Mb_at_every_0.5_eV_from_528_eV": {"r²SCAN, whole hole": "0.00 0.00 0.00 0.00 0.00 0.04 0.14 0.29 0.45 0.49 0.46 0.47 0.56 0.69 0.75 0.82 0.83 0.83 0.92 0.98 0.86 0.71 0.65 0.60 0.54 0.47 0.46 0.49 0.47 0.46 0.45 0.44 0.45 0.46 0.44 0.43 0.43 0.40 0.38 0.37 0.35", "r²SCAN, half a hole": "0.00 0.00 0.00 0.01 0.04 0.12 0.22 0.37 0.50 0.52 0.48 0.51 0.61 0.67 0.77 0.84 0.81 0.86 1.01 1.13 1.04 0.92 0.87 0.80 0.65 0.57 0.58 0.57 0.56 0.54 0.52 0.54 0.57 0.55 0.53 0.53 0.49 0.46 0.46 0.43 0.40", "LAK, whole hole": "0.00 0.00 0.00 0.00 0.01 0.06 0.20 0.36 0.46 0.45 0.43 0.45 0.56 0.67 0.73 0.78 0.78 0.80 0.90 0.93 0.80 0.67 0.62 0.58 0.53 0.46 0.46 0.48 0.46 0.45 0.43 0.43 0.44 0.43 0.41 0.42 0.41 0.38 0.36 0.35 0.34"}, "peaks_in_eV_(and_Mb)": {"r²SCAN, whole hole": "532.4 (0.49), 537.4 (0.98), 541.5 (0.49)", "r²SCAN, half a hole": "532.3 (0.52), 535.5 (0.84), 537.5 (1.13), 544.0 (0.57)", "LAK, whole hole": "532.2 (0.47), 537.3 (0.94)"}, "edge_eV": {"r²SCAN, whole hole": 531.37, "r²SCAN, half a hole": 531.12, "LAK, whole hole": 531.16}, "mean_energy_eV": {"r²SCAN, whole hole": 538.92, "r²SCAN, half a hole": 539.04, "LAK, whole hole": 538.84}}, "change_from_the_perfect_film_eV": {"edge": {"r²SCAN, whole hole": -0.22, "r²SCAN, half a hole": -0.25, "LAK, whole hole": -0.32}, "mean energy": {"r²SCAN, whole hole": 0.3, "r²SCAN, half a hole": 0.26, "LAK, whole hole": 0.27}}, "run_times": ["r²SCAN ground state, with core levels and field gradients, in VASP, 2 runs (149 to 150 atoms): 310 to 463 s each on 16 vCPUs (AMD EPYC, Intel Xeon).", "r²SCAN single point with a core hole, and its absorption at that density, in VASP, 2 runs (149 to 150 atoms): 1,317 to 1,731 s each on 16 vCPUs (AMD EPYC).", "r²SCAN single point with half a core hole, and its absorption at that density, in VASP, 2 runs (149 to 150 atoms): 1,265 to 1,367 s each on 16 vCPUs (AMD EPYC).", "LAK single point with a core hole, and its absorption at that density, in VASP, 2 runs (149 to 150 atoms): 1,408 to 1,494 s each on 16 vCPUs (AMD EPYC, Intel Xeon).", "LAK ground state, with core levels and field gradients, in VASP, 2 runs (149 to 150 atoms): 418 to 549 s each on 16 vCPUs (AMD EPYC, Intel Xeon)."]}